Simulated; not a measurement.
{"formula": "K2Th(BO3)2", "space_group": "R-3m", "property": "spin–orbit splittings at the band edges", "method": {"name": "r²SCAN with spin–orbit coupling", "program": "dft", "known_error": "In our tests on 11 semiconductors with no atom heavier than tellurium, r²SCAN's split-off energies were typically 5% under the measured ones (in Carrier and Wei, arXiv:cond-mat/0403409), while its gaps are usually too narrow, and its spin splittings have had only one test against measurement (Sakano et al., arXiv:1205.3005)."}, "notes": ["The bands, and so the gap, were made self-consistent with spin–orbit coupling, with no atom moved.", "The crystal has an inversion, which with time reversal keeps every level twofold, so no band's spins are split.", "The remaining notes are on the crystal's structure and ground state.", "The gap in r²SCAN is typically 20 to 30% too narrow, by our tests."], "structure": {"cell": {"a": 5.514, "c": 18.418}, "sites": [["K", "6c", 0, 0, 0.2062], ["Th", "3a", 0, 0, 0], ["B", "6c", 0, 0, 0.4116], ["O", "18h", 0.1444, 0.8556, 0.5889]], "relaxed_in": "r²SCAN", "starting_structure": "a calculated one from the Alexandria database"}, "values": {"r²SCAN_gap_without_the_coupling_eV": 4.52, "r²SCAN_gap_with_the_coupling_eV": 4.52, "valence_top_at": "Γ", "conduction_bottom_at": "Γ", "valence_spin_splitting_meV": 0, "valence_spin_splitting_coefficient_α_eV_Å": 0, "conduction_spin_splitting_meV": 0, "conduction_spin_splitting_coefficient_α_eV_Å": 0}, "ground_state": {"method": "r²SCAN", "program": "dft", "energy_above_hull_meV_per_atom": 34, "magnetic_order": "none"}, "notes_on_the_results": {"notes": ["Without the coupling, neither edge is a threefold level that lies clear of the other bands, so no split-off energy is given."]}, "run_times": {"this_property": ["r²SCAN+SOC single point with band energies (11 atoms, 4×4×4 k-mesh, with a search for the band edges over many further k-points): 5 s on 16 vCPUs (AMD EPYC)."]}}